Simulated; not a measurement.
{"formula": "Pu(SO4)2", "space_group": "R3", "property": "electric field gradients and quadrupole couplings", "method": {"name": "r²SCAN+U (U = 1 eV on Pu)", "program": "dft", "known_error": "In our tests on 74 crystals, none a known magnet or with a U, 83 quadrupole couplings lay typically 10% from the measured ones, but small ones can be far off, and in four salts with nearly degenerate d orbitals Fe's Mössbauer splittings were mostly 1.6 to 3 times too large."}, "notes": ["The gradients are for atoms at rest. Vzz is the tensor's principal value of largest size. A coupling is the size of eQVzz/h, for the isotope's tabulated quadrupole moment Q (Stone, IAEA, INDC(NDS)-0833, 2021). A site's number counts its element's sites in the structure's order.", "Spin–orbit coupling is left out, which can move the gradients at and beside Pu. In our tests it moved some heavy elements' by next to nothing, and Bi's in Bi₂Se₃ by over half.", "The gradients are those of the magnetic state, whose order, uneven filling of the orbitals or slight distortion can give a site a gradient or an asymmetry that the structure's symmetry forbids. Where it makes a site's atoms differ, the largest is given. An NQR line leaves out the hyperfine field of that order, which would split it.", "The remaining notes are on the crystal's structure and ground state.", "r²SCAN+U can choose the wrong magnetic order, or give one to a crystal that really has none."], "caution": "The crystal's structure or ground state is in some doubt; see the notes after the results.", "values": {"sites": {"Pu1": {"Vzz_1e21_V_per_m2": null}, "Pu2": {"Vzz_1e21_V_per_m2": null}, "Pu3": {"Vzz_1e21_V_per_m2": null}, "S1": {"Vzz_1e21_V_per_m2": -5.11, "asymmetry": 0.46, "isotope": "33S", "quadrupole_coupling_size_MHz": 8.57, "highest_NQR_line_MHz": 4.43}, "S2": {"Vzz_1e21_V_per_m2": -4.64, "asymmetry": 0.19, "isotope": "33S", "quadrupole_coupling_size_MHz": 7.79, "highest_NQR_line_MHz": 3.92}, "O1": {"Vzz_1e21_V_per_m2": 13.2, "asymmetry": 0.18, "Vzz_axis": "towards a neighbouring S", "isotope": "17O", "quadrupole_coupling_size_MHz": 8.2, "highest_NQR_line_MHz": 2.44}, "O2": {"Vzz_1e21_V_per_m2": 14.0, "asymmetry": 0.17, "Vzz_axis": "towards a neighbouring S", "isotope": "17O", "quadrupole_coupling_size_MHz": 8.69, "highest_NQR_line_MHz": 2.59}, "O3": {"Vzz_1e21_V_per_m2": 13.1, "asymmetry": 0.32, "Vzz_axis": "towards a neighbouring S", "isotope": "17O", "quadrupole_coupling_size_MHz": 8.08, "highest_NQR_line_MHz": 2.38}, "O4": {"Vzz_1e21_V_per_m2": 13.7, "asymmetry": 0.19, "Vzz_axis": "towards a neighbouring S", "isotope": "17O", "quadrupole_coupling_size_MHz": 8.49, "highest_NQR_line_MHz": 2.53}, "O5": {"Vzz_1e21_V_per_m2": 11.5, "asymmetry": 0.11, "Vzz_axis": "at right angles to c (towards a neighbouring S)", "isotope": "17O", "quadrupole_coupling_size_MHz": 7.11, "highest_NQR_line_MHz": 2.13}, "O6": {"Vzz_1e21_V_per_m2": 13.5, "asymmetry": 0.11, "Vzz_axis": "towards a neighbouring S", "isotope": "17O", "quadrupole_coupling_size_MHz": 8.36, "highest_NQR_line_MHz": 2.5}, "O7": {"Vzz_1e21_V_per_m2": 14.0, "asymmetry": 0.08, "Vzz_axis": "towards a neighbouring S", "isotope": "17O", "quadrupole_coupling_size_MHz": 8.69, "highest_NQR_line_MHz": 2.6}, "O8": {"Vzz_1e21_V_per_m2": 11.8, "asymmetry": 0.06, "Vzz_axis": "towards a neighbouring S", "isotope": "17O", "quadrupole_coupling_size_MHz": 7.3, "highest_NQR_line_MHz": 2.19}}}, "structure": {"cell": {"a": 8.422, "c": 26.446}, "sites": [["Pu", "3a", 0, 0, 0], ["Pu", "3a", 0, 0, 0.1937], ["Pu", "3a", 0, 0, 0.4897], ["S", "9b", 0.0047, 0.2962, 0.0973], ["S", "9b", 0.047, 0.6632, 0.2574], ["O", "9b", 0.0559, 0.2219, 0.4312], ["O", "9b", 0.0653, 0.8377, 0.5447], ["O", "9b", 0.08, 0.2441, 0.1431], ["O", "9b", 0.0681, 0.2351, 0.052], ["O", "9b", 0.1147, 0.2598, 0.766], ["O", "9b", 0.1439, 0.7254, 0.9043], ["O", "9b", 0.1744, 0.7488, 0.6166], ["O", "9b", 0.1943, 0.7831, 0.2892]], "relaxed_in": "r²SCAN+U (U = 1 eV on Pu)", "starting_structure": "a guess, made by putting other elements into another crystal's structure, and relaxing or resizing it with learned potentials"}, "ground_state": {"method": "r²SCAN+U", "program": "dft", "energy_above_hull_meV_per_atom": 0, "magnetic_order": "ferromagnetic"}, "notes_on_the_results": {"notes": ["In 10²¹ V/m², Vzz comes out as −37.0 (asymmetry 0.00) at Pu1, −9.31 (asymmetry 0.00) at Pu2 and −74.2 (asymmetry 0.00) at Pu3. That isn't given as a value, since the f shell may be partly filled, and this calculation can't be relied on for which of its orbitals are filled.", "By Löwdin's projections, O2's p orbital along the axis of Vzz holds 1.43 electrons, and the two across it 1.76 each on average; O4's p orbital along the axis of Vzz holds 1.43 electrons, and the two across it 1.76 each on average; O7's p orbital along the axis of Vzz holds 1.43 electrons, and the two across it 1.76 each on average. These counts move charge from anions to cations, so they compare only between sites with like neighbours, and to about 0.03 electron. In our tests such counts followed large changes of a gradient, but not always those of about 10%.", "The remaining notes are on the crystal's structure and ground state.", "The crystal's relaxation moved far from the starting structure.", "The ground state's moments on plutonium are the spins alone, without the orbital moments that spin–orbit coupling brings. The real moments on plutonium, and their order, may be quite different, or they may vanish.", "The electrons with a U may settle in several states, and this is the lowest that a search found in this cell."]}, "run_times": {"this_property": ["r²SCAN+U single point with electric field gradients (33 atoms, 98 k-points, spin-polarised): 3.1 min on 16 vCPUs (Intel Xeon).", "r²SCAN+U single point (33 atoms, 98 k-points, spin-polarised): 2.4 min on 16 vCPUs (Intel Xeon).", "Together these used 89 vCPU-minutes."]}}